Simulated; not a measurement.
{"formula": "Rb3Ca2H4F3", "space_group": "Immm", "property": "effective masses", "method": {"name": "r²SCAN without spin–orbit coupling or phonons, as the bare bands' conductivity masses, averaged over each edge's carriers at 300 K", "program": "The DFT code and BoltzTraP2 26.3.1", "known_error": "We have no test on bands as narrow as its holes', whose masses depend strongly on the functional, and whose real carriers often hop as small polarons, while in our tests the electrons' masses of 12 semiconductors were 8% off HSE06's."}, "notes": ["A carrier's mass is the harmonic mean over directions.", "The distance to the next band is the least at one k-point, among the states within 0.1 eV of the edge.", "Values are capped at 50 mₑ. A heavier mass is only rough, and the interpolation's noise can make it far too light.", "Coordinates of k are in the reciprocal axes of the conventional cell.", "The remaining notes are on the crystal's structure and ground state.", "The gap in r²SCAN is typically 20 to 30% too narrow, by our tests."], "structure": {"cell": {"a": 4.461, "b": 4.462, "c": 23.573}, "sites": [["Rb", "2a", 0, 0, 0], ["Rb", "4i", 0, 0, 0.1848], ["Ca", "4i", 0, 0, 0.4054], ["H", "4i", 0, 0, 0.3076], ["H", "4j", 0.5, 0, 0.4059], ["F", "2c", 0.5, 0.5, 0], ["F", "4j", 0.5, 0, 0.093]], "relaxed_in": "r²SCAN", "starting_structure": "a calculated one from the Alexandria database"}, "values": {"electron_mass_mₑ": 1.1, "electron_masses_by_direction_mₑ": {"along a": 0.69, "along b": 0.73, "along c": "over 50"}, "electron_density_of_states_mass_mₑ": 1.8, "effective_density_of_conduction_states_at_300_K_per_cm3": 6e+19, "conduction_bottom_at": "near k = (0.5, 0, 0.06)", "distance_to_the_next_conduction_band_eV": 0.1, "hole_mass_mₑ": 4.3, "hole_masses_by_direction_mₑ": {"along b": 2.6, "along a": 3.8, "along c": 20}, "hole_density_of_states_mass_mₑ": 8.0, "effective_density_of_valence_states_at_300_K_per_cm3": 5.7e+20, "valence_top_at": "near k = (0, 0.41, 0.11)", "distance_to_the_next_valence_band_eV": 0.0}, "ground_state": {"method": "r²SCAN", "program": "dft", "energy_above_hull_meV_per_atom": 1, "magnetic_order": "none"}, "notes_on_the_results": {"notes": ["Electrons, whose edge lies at a point near k = (0.5, 0, 0.06): 0.69 mₑ along a, 0.73 along b and 130 along c, with a harmonic mean of 1.06. Their density-of-states mass, with all bands and valleys, is 1.78 mₑ. At the edge's own wavevector, the next band lies 0.14 eV higher. Among the states within 0.1 eV of the edge, that vertical distance falls to about 0.10 eV."]}, "run_times": {"this_property": ["r²SCAN single point with band energies, 2 runs (12 atoms, 35 k-points): 10 s (bands at 2 k-points) and 15 s (bands at 50 k-points) on 4 vCPUs (Intel Xeon).", "r²SCAN single point with band energies, 5 runs (12 atoms, 35 k-points): from 9 s (bands at 261 k-points) to 30 s (bands at 320 k-points) on 16 vCPUs (Intel Xeon), summing to 83 s.", "BoltzTraP2, band interpolation and Boltzmann transport (12 atoms, 6 bands, 645 irreducible k-points): 19 s on 4 vCPUs (AMD EPYC).", "Together these used 25 vCPU-minutes."]}}